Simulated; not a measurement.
{"formula": "HfNi12Zn3", "space_group": "P4/mmm", "property": "Bader charges", "method": {"name": "r²SCAN, with Bader's analysis of the density", "program": "our DFT code", "known_error": "In our tests on over 100 crystals, our DFT code's and VASP's mean charges of an element differed by 0.01 e in the median, and by about 0.3 e at most, in perchlorates, where our DFT code's match a calculation with all the electrons."}, "notes": ["Sites are numbered by element in the order of the structure's list, and are given only where an element's atoms differ by 0.05 e or more.", "A Bader charge is not an oxidation state: in a salt it's usually smaller, and in an alloy it also counts how the atoms share the space.", "Our own script averages the atoms' charges, and gives any maximum of the density on a bond between two like atoms of a non-metal or metalloid to those atoms.", "Electrons between the atoms, as in an electride, count as an atom's unless the density has a maximum there.", "The values leave out spin–orbit coupling.", "The remaining notes are on the crystal's structure and ground state.", "r²SCAN can give a metal moments that are too large, or that the real one lacks, and can choose the wrong order."], "caution": "The crystal's structure or ground state is in some doubt; see the notes after the results.", "structure": {"cell": {"a": 3.6, "c": 14.099}, "sites": [["Hf", "1a", 0, 0, 0], ["Ni", "1c", 0.5, 0.5, 0], ["Ni", "1d", 0.5, 0.5, 0.5], ["Ni", "2h", 0.5, 0.5, 0.2558], ["Ni", "4i", 0, 0.5, 0.1345], ["Ni", "4i", 0, 0.5, 0.378], ["Zn", "1b", 0, 0, 0.5], ["Zn", "2g", 0, 0, 0.2569]], "relaxed_in": "r²SCAN", "starting_structure": "a calculated one, made by putting other elements into a structure from the Materials Project or the Crystallography Open Database and relaxing it with the learned potential PET-OMat"}, "values": {"mean_charges_e": {"Hf": 1.59, "Ni": -0.21, "Zn": 0.31}, "charges_of_unlike_sites_e": {"Ni1": -0.55, "Ni2": -0.1, "Ni3": -0.09, "Ni4": -0.31, "Ni5": -0.11}, "mean_basin_volumes_Å3": {"Hf": 11.7, "Ni": 11.6, "Zn": 10.5}}, "ground_state": {"method": "r²SCAN", "program": "our DFT code", "energy_above_hull_meV_per_atom": 23, "magnetic_order": "ferromagnetic", "kind_of_order_is_decided_in_this_method": false}, "notes_on_the_results": {"notes": ["The remaining notes are on the crystal's structure and ground state.", "The magnetic order is undecided, since the lowest states are too close to rank with confidence."]}, "run_times": {"this_property": ["Our DFT code, r²SCAN single point with Bader charges (16 atoms, 1,296 k-points, spin-polarised): 2.3 min on 16 vCPUs (Intel Xeon)."]}}